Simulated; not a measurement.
{"formula": "MnH2Se2", "space_group": "C2/m", "property": "magnetocrystalline anisotropy and orbital moments", "method": {"name": "r²SCAN with spin–orbit coupling, in the projected form, by second variation, summed by tetrahedra", "program": "dft", "known_error": "On 20 ferromagnetic metals in our tests, given their measured structures and orders, it had the measured easy direction for 16 and the anisotropy constant within a factor of two for 10, but another order can reverse its sign. r²SCAN has no unique form for spins that can tilt. On 60 random magnets with small cells, in the DFT code but with smearing, older PAW data and coarser k-meshes, the spin–orbit part in its multicollinear form, which we trust less, differed from the projected form's by a median of 21%, and had the other sign for 6. In the projected form, second variation came within 10% of self-consistent runs for 56 of the 58 of those that had both."}, "notes": ["These values belong to the calculated collinear order, which may well not be the real one, and another order would have others.", "The anisotropy field is 2K/M, the magnetic hardness is √(K/μ₀M²), and the bound on the energy product is for a coercivity as large as that field.", "The anisotropy is for 0 K, and includes the dipolar energy. We haven't tested the orbital moments against measurements.", "The remaining notes are on the crystal's structure and ground state.", "r²SCAN+rVV10 can give a metal moments that are too large, or that the real one lacks, and can choose the wrong order."], "caution": "The crystal's structure or ground state is in some doubt; see the notes after the results.", "values": {"anisotropy_constant_MJ_per_m3": 1.01, "anisotropy_energy_meV_per_magnetic_atom": 0.59, "easy_axis": "[0.04 0 1]", "direction_is_clear_of_the_k_point_error": true, "anisotropy_field_T": 6.8, "magnetic_hardness_parameter": 3.01, "bound_on_the_energy_product_kJ_per_m3": 28, "spin_magnetisation_T": 0.37, "orbital_moments_μB": {"spins along [0.04 0 1]": {"Mn": 0.031, "Se": 0.017}, "spins along b": {"Mn": 0.026, "Se": 0.01}}}, "structure": {"cell": {"a": 6.112, "b": 3.532, "c": 8.641, "beta": 90.95}, "sites": [["Mn", "2a", 0, 0, 0], ["H", "4i", 0.0453, 0, 0.5294], ["Se", "4i", 0.3297, 0, 0.8378]], "relaxed_in": "r²SCAN+rVV10", "starting_structure": "a calculated one from the Alexandria database"}, "ground_state": {"method": "r²SCAN+rVV10", "program": "dft", "energy_above_hull_meV_per_atom": 23, "magnetic_order": "ferromagnetic", "kind_of_order_is_decided_in_this_method": false}, "notes_on_the_results": {"notes": ["Spin–orbit coupling is added to the collinear state by second variation. In r²SCAN the spin moments within atomic spheres are Mn 3.21, Se −0.14 μB.", "The easiest direction is [0.04 0 1]. Spins along b cost 0.59 meV per magnetic atom more, and along [1 0 −0.01], the hardest, 0.59. The barrier between the first two is K = 1.01 MJ/m³, to within about 0.09 from the k-points and how they are summed.", "In meV per magnetic atom, the energy along b less that along [0.04 0 1] is made of +0.62 from spin–orbit coupling in second variation with smearing, +0.04 from removing the smearing and −0.07 from the dipolar fields between the atoms (without a sample's shape). Half the change in each element's spin–orbit energy is Mn −0.06, H +0.00, Se +0.55. That splits what two elements cause together equally between them, and would add up to the first part if second order were exact.", "Orbital moments are means over a site's atoms, projected on orthogonalised (Löwdin) atomic orbitals, in second variation, and positive where parallel to the atom's spin.", "The dipolar part is summed over the spin density of the run without spin–orbit coupling. It leaves out each atom's field on itself, taking an atom to be all the points that lie nearest to it.", "In its projected form, r²SCAN sees the spin density only along the direction that is being tested, so a tilt of the spins away from that direction has no exchange field.", "The finest k-mesh has 11,664 points. The directions' energies are summed on it by tetrahedra, which have no smearing but converge more slowly with the k-mesh. The density, the spin and orbital moments and the elements' shares have a Gaussian smearing of 0.1 eV. The PAW data and the cutoff, of 561 eV, are the defaults of the DFT code.", "The remaining notes are on the crystal's structure and ground state.", "The magnetic order is undecided, since the lowest states are too close to rank with confidence.", "The ground state's bands, in r²SCAN+rVV10, touch or overlap only slightly, and that functional can close a real gap."]}, "run_times": {"this_property": ["r²SCAN single point (5 atoms, 432 k-points, spin-polarised): 20 s on 4 vCPUs (Intel Xeon).", "NumPy and SciPy, dipolar sum over the spin density: 2 s on 4 vCPUs (Intel Xeon).", "r²SCAN single point with force-theorem magnetic anisotropy, continued from the converged state, 2 runs (5 atoms, 432 k-points, spin-polarised): 2.4 min (3,456-point k-mesh for the non-self-consistent bands) and 5.3 min (11,664-point k-mesh for the non-self-consistent bands) on 4 vCPUs (Intel Xeon).", "Together these used 32 vCPU-minutes."]}}